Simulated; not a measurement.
{"formula": "Fe2VSe4", "space_group": "Cm", "property": "electric field gradients and quadrupole couplings", "method": {"name": "r²SCAN+rVV10", "program": "dft", "known_error": "In our tests on 74 crystals, none a known magnet or with a U, 83 quadrupole couplings lay typically 10% from the measured ones, but small ones can be far off, and in four salts with nearly degenerate d orbitals Fe's Mössbauer splittings were mostly 1.6 to 3 times too large."}, "notes": ["The gradients are for atoms at rest. Vzz is the tensor's principal value of largest size. A coupling is the size of eQVzz/h, for the isotope's tabulated quadrupole moment Q (Stone, IAEA, INDC(NDS)-0833, 2021). A site's number counts its element's sites in the structure's order.", "The gradients are those of the magnetic state, whose order, uneven filling of the orbitals or slight distortion can give a site a gradient or an asymmetry that the structure's symmetry forbids. Where it makes a site's atoms differ, the largest is given. An NQR line leaves out the hyperfine field of that order, which would split it.", "The remaining notes are on the crystal's structure and ground state.", "Without a U, r²SCAN+rVV10 can turn an insulating sulfide or selenide with moments into a metal, as r²SCAN did GaV₄S₈ in our tests, though most such metals had no gap in HSE06 either.", "r²SCAN+rVV10 can give a metal moments that are too large, or that the real one lacks, and can choose the wrong order."], "caution": "Some of these results are doubtful; see the notes after them.", "values": {"sites": {"Fe1": {"Vzz_1e21_V_per_m2": -3.2, "asymmetry": 0.82}, "Fe2": {"Vzz_1e21_V_per_m2": -6.46, "asymmetry": 0.06}, "V": {"Vzz_1e21_V_per_m2": -3.8, "asymmetry": 0.35, "Vzz_axis": "at 45° to its shortest bond (to Se)", "isotope": "51V", "quadrupole_coupling_size_MHz": 4.77, "highest_NQR_line_MHz": 1.01}, "Se1": {"Vzz_1e21_V_per_m2": -3.41, "asymmetry": 0.43}, "Se2": {"Vzz_1e21_V_per_m2": -6.28, "asymmetry": 0.59}, "Se3": {"Vzz_1e21_V_per_m2": 12.0, "asymmetry": 0.35}, "Se4": {"Vzz_1e21_V_per_m2": 8.77, "asymmetry": 0.41}}}, "structure": {"cell": {"a": 13.212, "b": 3.464, "c": 7.345, "beta": 118.43}, "sites": [["Fe", "2a", 0, 0, 0], ["Fe", "2a", 0.3084, 0, 0.8977], ["V", "2a", 0.6463, 0, 0.8963], ["Se", "2a", 0.1194, 0, 0.6415], ["Se", "2a", 0.4205, 0, 0.7231], ["Se", "2a", 0.6304, 0, 0.2163], ["Se", "2a", 0.8636, 0, 0.15]], "relaxed_in": "r²SCAN+rVV10", "starting_structure": "a calculated one from the Alexandria database"}, "ground_state": {"method": "r²SCAN+rVV10", "program": "dft", "energy_above_hull_meV_per_atom": 97, "magnetic_order": "antiferromagnetic"}, "notes_on_the_results": {"notes": ["By Löwdin's projections, V's d orbitals hold 3.88 electrons, and dxy + dx²−y² − (dxz + dyz)/2 − dz² is −0.12, with z along the axis of Vzz. These counts move charge from anions to cations, so they compare only between sites with like neighbours, and to about 0.03 electron. A positive imbalance makes Vzz more positive, but uneven p orbitals, which aren't counted, often outweigh it.", "At Fe1, Fe2, Se1, Se2, Se3 and Se4, a coarser mesh of k-points may change the gradient by up to a quarter, or by 0.04 × 10²¹ V/m² where it is small.", "Where the asymmetry is near 1, Vzz's sign and axis say little.", "The remaining notes are on the crystal's structure and ground state.", "The crystal's relaxation began in space group P1 with 7 atoms in the primitive cell, and ended within 0.03 Å of the higher symmetry of space group Cm.", "Another structure of this formula, one from the Materials Project in space group Cm too but with its atoms arranged differently, lies 55 meV per atom below the crystal.", "Another structure of this formula, one from the Materials Project in space group C2/m, lies 36 meV per atom below the crystal."]}, "run_times": {"this_property": ["r²SCAN+rVV10 single point with electric field gradients, 2 runs (14 atoms, spin-polarised): 2.6 min (336 k-points) and 5.9 min (720 k-points) on 16 vCPUs (AMD EPYC).", "r²SCAN+rVV10 single point (14 atoms, 336 k-points, spin-polarised): 3.3 min on 16 vCPUs (AMD EPYC).", "Together these used 3.1 vCPU-hours."]}}